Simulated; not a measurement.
{"formula": "Y2AgZn4Al3", "space_group": "P-4m2", "property": "optical response and colour of a metal", "method": {"name": "r²SCAN", "program": "dft", "known_error": "In our tests on 21 metals, its reflectance near 633 nm missed the measured one by 4 percentage points in the median, but by 19 to 28 in copper, TiN and AuAl₂, and in an earlier test by 38 in VN."}, "notes": ["The spectrum is that of independent particles, without local fields or spin–orbit coupling. The free electrons' damping isn't calculated, but taken as 0.1 eV. The transitions between bands are smeared by 0.1 eV, and their lifetimes, which would smooth peaks and dips, are left out.", "A reflectance is a flat surface's at normal incidence, and the colour is that of its mirror reflection in daylight. They and ε are means over polarisations. The film is free-standing and has that mean ε, and the sunlight is AM1.5G. The sphere is far smaller than the wavelength, and a value for a range is a mean over photon energy. The dip is the lowest clear local minimum from 390 to 750 nm, and its place is only rough.", "The lowest plasmon is taken as the first energy at which ε₁ rises through zero with an ε₂ under 2, or under 5 if that zero is sharp. The strongest peak of energy loss can lie far higher. Over 8 eV ε₁ often grazes zero, so the plasmon can be many eV wide, and another zero could have counted. Its energy hasn't been tested against measurement."], "values": {"unscreened_plasma_energy_of_free_electrons_eV": 5.16, "least_unscreened_plasma_energy_over_polarisations_eV": 5.01, "polarisation_of_plasmon_and_onset": "none, as they are those of the mean ε", "lowest_plasmon_eV": 13.23, "interband_onset_eV": null, "reflectance_percent": {"450 nm": 51, "550 nm": 52, "633 nm": 52, "650 nm": 52}, "permittivity_at_633_nm": {"ε1": -0.64, "ε2": 17}, "dip_in_reflectance": {"wavelength_nm": 480, "reflectance_percent": 50}, "interband_ε2": {"0.5 eV": 67, "0.75 eV": 31, "1 eV": 23, "1.25 eV": 21, "1.5 eV": 20, "2 eV": 17, "3 eV": 15, "5 eV": 7.2}, "plasmonic_quality_−ε1/ε2_at_633_nm": 0.04, "colour_CIELAB": {"L*": 77, "a*": 0, "b*": 1, "C*": 1}, "sunlight_absorbed_by_an_opaque_piece_percent": 39, "daylight_through_a_10_nm_film_percent": 26, "width_of_hyperbolic_range_eV": 0.0, "absorption_of_a_small_sphere_in_water_um2_per_um3": {"400 to 700 nm": 16, "700 to 1350 nm": 6.3}, "mean_interband_ε2_from_800_to_2500_nm": 29}, "structure": {"cell": {"a": 4.169, "c": 10.695}, "sites": [["Y", "2g", 0, 0.5, 0.256], ["Ag", "1a", 0, 0, 0], ["Zn", "1c", 0.5, 0.5, 0.5], ["Zn", "1d", 0, 0, 0.5], ["Zn", "2g", 0, 0.5, 0.8589], ["Al", "1b", 0.5, 0.5, 0], ["Al", "2g", 0, 0.5, 0.6338]], "relaxed_in": "r²SCAN", "starting_structure": "a calculated one from the Alexandria database"}, "ground_state": {"method": "r²SCAN", "program": "dft", "energy_above_hull_meV_per_atom": 56, "magnetic_order": "none"}, "notes_on_the_results": {"notes": ["The free electrons' plasma energy is 5.16 eV (5.2 across c and 5.0 along c). The mean ε₁ first rises through zero at 2.56 eV, but with an ε₂ of 16 that is too damped to count as a plasmon. The lowest zero that is sharp, or has little loss, is the plasmon at 13.23 eV.", "The mean ε₂ of the transitions between bands is already over 1 at 0.3 eV, the lowest energy that is looked at, so no onset is given. A clear window, in which it stays under 1 just above the plasmon, is looked for only where the plasmon lies under 5 eV.", "At 633 nm, depending on the polarisation, it reflects 52% across c and 50% along c, a contrast of 3 points by the unrounded values.", "The absorption of a small sphere of it in water has no strong, clear peak between 0.5 and 5 eV, but rises to 67 μm² per μm³ by 5 eV. The sphere's plasmon needs ε₁ near −3.5 and a small ε₂.", "From 2.88 eV to 3.04 eV, ε₁ is negative for one polarisation and positive for another, and that is the widest of several such stretches. But to count as hyperbolic it has to be larger in size than ε₂ in both, and no such range is 0.05 eV wide. Within that stretch it comes nearest at 2.96 eV, where ε is −1.7 + 15i across c and 0.36 + 15i along c."]}, "run_times": {"this_property": ["r²SCAN single point with independent-particle optics (10 atoms, 324 k-points, 162-point k-mesh for the optics, 116 bands, k·p interpolation between the k-points): 92 s on 4 vCPUs (AMD EPYC)."]}}